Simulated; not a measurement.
{"formula": "CaAgInF6", "space_group": "P4_2nm", "property": "orbital make-up of the electronic states", "method": {"name": "r²SCAN, with Löwdin's projections of the states", "program": "our DFT code", "known_error": "In our tests on 61 crystals, our DFT code and VASP agreed within 0.05 eV on a centre and 1 point on a share nine times in ten, but another choice of orbitals often changes a share by 10 to 60% of itself, and typically moves a centre by 0.1 eV, or by 0.3 for an early metal's d and 0.7 for a metal's p."}, "notes": ["Our DFT code projects the states on free atoms' orbitals, made orthogonal by Löwdin's method, and our own script averages over energy, so counts and shares are approximate.", "A shell's centre is the mean energy of the middle 80% of its filled states, over all its element's atoms, and its marks are the means around their 10% and 90% points. Its count includes its share of the bonds, so a formally empty shell has one too.", "What a shell has below the lowest energy that is counted, as in the 2s bands of N, O and F, is left out, so its count can be short.", "Energies are from the valence-band top, and states are counted down to −12 eV, or −17 for In 5s. A shell may have gaps between its marks, so its centre is a mean and needn't be a level. Weight in a distant band can pull a mark far out, and the centre too.", "The shares of the highest filled and the lowest empty state are means over any states that are degenerate with them. Those within 0.3 eV can differ, since a flatter band nearby can outweigh that state.", "The empty d shell of Ca is projected on for the shares, and not for the counts.", "The d shell of Ca is wide enough to take in part of the neighbours' states, so its weight in the filled states can be too high.", "These states are calculated without spin–orbit coupling, which would split In 5p.", "The remaining notes are on the crystal's structure and ground state.", "r²SCAN puts Cu's and Ag's filled d levels too high, so such a compound's gap is typically 1 to 2 eV too narrow, and can close."], "caution": "Some of these results are doubtful; see the notes after them.", "values": {"filled_shells": {"Ag 4d": {"electrons_per_atom": 10.0, "centre_eV": -0.73, "lower_mark_eV": -2.3, "upper_mark_eV": -0.1}, "In 5s": {"electrons_per_atom": 0.4, "centre_eV": -6.54, "lower_mark_eV": -6.6, "upper_mark_eV": -6.2}, "In 5p": {"electrons_per_atom": 0.5, "centre_eV": -4.98, "lower_mark_eV": -5.4, "upper_mark_eV": -3.9}, "F 2p": {"electrons_per_atom": 5.7, "centre_eV": -3.95, "lower_mark_eV": -5.3, "upper_mark_eV": -3.2}}, "shares_within_0.3_eV_of_the_valence_band_top_percent": {"Ag 4d": 83, "F 2p": 15, "the rest": 1}, "shares_within_0.3_eV_of_the_conduction_band_bottom_percent": {"In 5s": 22, "F 2p": 6, "In 5p": 1, "the rest": 71}, "shares_of_the_highest_filled_state_percent": {"Ag 4d": 80, "F 2p": 19, "the rest": 1}, "shares_of_the_lowest_empty_state_percent": {"In 5s": 21, "F 2p": 5, "the rest": 75}}, "structure": {"cell": {"a": 5.205, "c": 10.516}, "sites": [["Ag", "2a", 0, 0, 0], ["Ca", "2a", 0, 0, 0.3303], ["In", "2a", 0, 0, 0.6659], ["F", "4c", 0.1777, 0.1777, 0.51], ["F", "4c", 0.1974, 0.1974, 0.8078], ["F", "4c", 0.2182, 0.2182, 0.179]], "relaxed_in": "r²SCAN", "starting_structure": "a calculated one from the Alexandria database"}, "ground_state": {"method": "r²SCAN", "program": "our DFT code", "energy_above_hull_meV_per_atom": 37, "magnetic_order": "none"}, "notes_on_the_results": {"notes": ["The rest of the states lies in shells that aren't named, such as most elements' outer s, or in no orbital, as between the atoms. At the conduction-band bottom it is so large that the named shells are a poor description. Most metals' empty p shells aren't projected on, so their neighbours' counts and shares take in part of that weight."]}, "run_times": {"this_property": ["Our DFT code, r²SCAN single point with density of states, 2 runs (18 atoms, 75 k-points, 726-point k-mesh for the density of states): 23 to 31 s each on 16 vCPUs (AMD EPYC).", "Of these, the runs added for the analysis of the shells (methods run: r²SCAN) used 8.3 vCPU-minutes.", "Of these, the runs added for the analysis of the band edges (methods run: r²SCAN) used 6.1 vCPU-minutes.", "A calculation may also rest on runs that weren't added for it."]}}